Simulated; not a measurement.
{"formula": "GaNb3O9", "space_group": "Pmc2_1", "property": "refractive index and optical absorption", "method": {"name": "r²SCAN by independent particles, moved to HSE06's gap, without excitons, local fields, phonons or spin–orbit coupling", "program": "dft", "known_error": "In our tests on 54 crystals with direct gaps over 1.2 eV, it missed the refractive index measured below the gap by 3% on average, while Abbe numbers were about a quarter too high, and absorption near the edge was often only half the measured."}, "notes": ["The onsets share the error of HSE06's gap. In our tests on 35 oxides of early transition metals to which it gave over 4 eV, HSE06's gap was always wider than the measured one, mostly an edge of absorption, by 1.0 eV on average.", "Coordinates of k are in the reciprocal axes of the conventional cell.", "The remaining notes are on the crystal's structure and ground state.", "In a wide-gap oxide of Ti, V, Nb, Ta, Mo or W, the gap in r²SCAN is typically 0 to 15% below the measured edge of absorption, by our tests."], "structure": {"cell": {"a": 8.649, "b": 4.851, "c": 7.482}, "sites": [["Ga", "2a", 0, 0.0274, 0], ["Nb", "2b", 0.5, 0.0114, 0.1856], ["Nb", "4c", 0.1914, 0.488, 0.7612], ["O", "2a", 0, 0.2435, 0.3108], ["O", "2a", 0, 0.2571, 0.6676], ["O", "2b", 0.5, 0.1556, 0.9682], ["O", "4c", 0.1582, 0.3023, 0.9905], ["O", "4c", 0.3234, 0.2374, 0.6535], ["O", "4c", 0.3394, 0.2557, 0.3012]], "relaxed_in": "r²SCAN", "starting_structure": "a calculated one from the Open Quantum Materials Database"}, "values": {"refractive_index_at_long_wavelengths": 2.21, "electronic_permittivity": 4.9, "refractive_index_at_589_nm": 2.28, "refractive_index_at_589_nm_by_polarisation": {"along a": 2.32, "along b": 2.33, "along c": 2.21}, "birefringence_at_long_wavelengths": 0.1, "birefringence_at_589_nm": 0.117, "abbe_number": 23, "onset_of_direct_absorption_at_1_per_μm_eV": 4.29, "onset_above_band_gap_eV": 0.24, "onset_of_direct_absorption_at_10_per_μm_eV": 4.62, "direct_absorption_at_589_nm_per_μm": 0, "efficiency_of_an_ideal_solar_cell_0.5_μm_thick_by_direct_absorption_percent": 0.0}, "ground_state": {"method": "r²SCAN", "program": "dft", "energy_above_hull_meV_per_atom": 90, "magnetic_order": "none"}, "notes_on_the_results": {"notes": ["Every transition is moved up by 0.99 eV, which makes the least direct gap 4.07 eV, as in HSE06. That is also its band gap, to within 0.02 eV.", "The transition across r²SCAN's least direct gap, at a point near k = (0, 0, 0.32), is weak: its Kane energy 2|p|²/m is 0.02 eV, as a mean over polarisations (0.05 along a, 0.00 along b and 0.00 along c). That is summed over the 2 transitions within about 0.03 eV of the lowest. The first transition at that point whose mean Kane energy is 1 eV or more lies 0.55 eV higher.", "Some polarisation reaches 1 per μm at 4.25 eV, and at 4.46 eV all of them do, a spread of 0.21 eV. By axis, it is first reached at 4.31 eV along a, 4.25 eV along b and 4.46 eV along c.", "Up to 11 eV, the mean ε₂, smoothed, has peaks of 7.6 at 6.3 eV and 4.4 at 10.7 eV.", "The remaining notes are on the crystal's structure and ground state.", "The crystal's relaxation began in space group P2_1 with 26 atoms in the primitive cell, and ended within 0.03 Å of the higher symmetry of space group Pmc2_1."]}, "run_times": {"this_property": ["HSE06 single point with band energies (26 atoms, 24 k-points, bands at 7 k-points): 64 s on 16 vCPUs (AMD EPYC).", "r²SCAN single point with independent-particle optics, 2 runs (26 atoms, 48 k-points): 61 s (1 k-point for the optics, 69 empty bands) and 24 min (101 empty bands) on 4 vCPUs (AMD EPYC).", "Together these used 1.9 vCPU-hours."]}}